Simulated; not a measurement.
{"formula": "MnSiO3", "space_group": "Pbcn", "property": "electric field gradients and quadrupole couplings", "method": {"name": "r²SCAN+U (U = 1.7 eV on Mn)", "program": "dft", "known_error": "In our tests on 74 crystals, none a known magnet or with a U, 83 quadrupole couplings lay typically 10% from the measured ones, but small ones can be far off, and in four salts with nearly degenerate d orbitals Fe's Mössbauer splittings were mostly 1.6 to 3 times too large."}, "notes": ["The gradients are for atoms at rest. Vzz is the tensor's principal value of largest size. A coupling is the size of eQVzz/h, for the isotope's tabulated quadrupole moment Q (Stone, IAEA, INDC(NDS)-0833, 2021). A site's number counts its element's sites in the structure's order.", "The gradients are those of the magnetic state, whose order, uneven filling of the orbitals or slight distortion can give a site a gradient or an asymmetry that the structure's symmetry forbids. Where it makes a site's atoms differ, the largest is given. An NQR line leaves out the hyperfine field of that order, which would split it.", "The remaining notes are on the crystal's structure and ground state.", "In our tests on oxides of divalent Mn or Ni, the gap in r²SCAN with a U was mostly too narrow, by up to 1.8 eV.", "r²SCAN+U can choose the wrong magnetic order, or give one to a crystal that really has none."], "caution": "Some of these results are doubtful; see the notes after them.", "values": {"sites": {"Mn1": {"Vzz_1e21_V_per_m2": -1.07, "asymmetry": 0.92, "Vzz_axis": "towards a neighbouring O", "isotope": "55Mn", "quadrupole_coupling_size_MHz": 8.57, "highest_NQR_line_MHz": 2.3}, "Mn2": {"Vzz_1e21_V_per_m2": -8.18, "asymmetry": 0.18, "Vzz_axis": "towards a neighbouring O", "isotope": "55Mn", "quadrupole_coupling_size_MHz": 65.3, "highest_NQR_line_MHz": 19.5}, "Si": {"Vzz_1e21_V_per_m2": -3.23, "asymmetry": 0.44}, "O1": {"Vzz_1e21_V_per_m2": 4.63, "asymmetry": 0.33, "isotope": "17O", "quadrupole_coupling_size_MHz": 2.87, "highest_NQR_line_MHz": 0.843}, "O2": {"Vzz_1e21_V_per_m2": 4.98, "asymmetry": 0.66, "isotope": "17O", "quadrupole_coupling_size_MHz": 3.08, "highest_NQR_line_MHz": 0.862}, "O3": {"Vzz_1e21_V_per_m2": 8.52, "asymmetry": 0.23, "isotope": "17O", "quadrupole_coupling_size_MHz": 5.27, "highest_NQR_line_MHz": 1.57}}}, "structure": {"cell": {"a": 9.442, "b": 9.155, "c": 5.395}, "sites": [["Mn", "4c", 0, 0.1007, 0.25], ["Mn", "4c", 0, 0.7361, 0.25], ["Si", "8d", 0.2057, 0.4127, 0.0856], ["O", "8d", 0.123, 0.0914, 0.587], ["O", "8d", 0.1271, 0.258, 0.0656], ["O", "8d", 0.1504, 0.4969, 0.8308]], "relaxed_in": "r²SCAN+U (U = 1.7 eV on Mn)", "starting_structure": "a calculated one from the Alexandria database"}, "ground_state": {"method": "r²SCAN+U", "program": "dft", "energy_above_hull_meV_per_atom": 6, "magnetic_order": "antiferromagnetic"}, "notes_on_the_results": {"notes": ["By Löwdin's projections, Mn1's d orbitals hold 5.22 electrons, and dxy + dx²−y² − (dxz + dyz)/2 − dz² is 0.00, with z along the axis of Vzz; Mn2's d orbitals hold 5.21 electrons, and dxy + dx²−y² − (dxz + dyz)/2 − dz² is −0.04, with z along the axis of Vzz. These counts move charge from anions to cations, so they compare only between sites with like neighbours, and to about 0.03 electron. A positive imbalance makes Vzz more positive, but uneven p orbitals, which aren't counted, often outweigh it.", "Where the asymmetry is near 1, Vzz's sign and axis say little.", "The remaining notes are on the crystal's structure and ground state.", "The crystal lies 6 meV per atom above another structure of this formula, a measured one (COD 1544673) in space group P-1."]}, "run_times": {"this_property": ["r²SCAN+U single point with electric field gradients (40 atoms, 90 k-points, spin-polarised): 87 s on 16 vCPUs (AMD EPYC).", "r²SCAN+U single point (40 atoms, 90 k-points, spin-polarised): 85 s on 16 vCPUs (AMD EPYC).", "Together these used 46 vCPU-minutes."]}}